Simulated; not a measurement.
{"formula": "Y6SiS4", "space_group": "Cmcm", "property": "band gap", "method": {"name": "HSE06, without phonons or spin–orbit coupling", "program": "dft", "known_error": "In our tests HSE06 left no gap in two magnets that are measured to have one of about 1 eV or more."}, "notes": ["The calculation keeps the crystal's symmetry, so it could miss a gap that needs orbitals or charges to order, or atoms to pair."], "caution": "The crystal's structure or ground state is in some doubt; see the notes after the results.", "values": {"band_gap_eV": 0.0}, "structure": {"cell": {"a": 3.95, "b": 12.775, "c": 19.765}, "sites": [["Y", "4a", 0, 0, 0], ["Y", "4c", 0, 0.1698, 0.25], ["Y", "8f", 0, 0.2712, 0.5902], ["Y", "8f", 0, 0.4488, 0.1654], ["Si", "4c", 0, 0.8323, 0.25], ["S", "8f", 0, 0.0886, 0.1241], ["S", "8f", 0, 0.3606, 0.0387]], "relaxed_in": "r²SCAN", "starting_structure": "a calculated one from the Alexandria database"}, "ground_state": {"method": "r²SCAN", "program": "dft", "energy_above_hull_meV_per_atom": 27, "band_gap_eV": 0.0, "magnetic_order": "ferromagnetic", "kind_of_order_is_decided_in_this_method": false}, "notes_on_the_results": {"notes": ["Neither spin has a gap at the Fermi level in HSE06.", "The remaining notes are on the crystal's structure and ground state.", "DFT often gives a metal weak moments that the real one lacks, so this one's may not be real."]}, "run_times": {"this_property": ["HSE06 single point with band energies (22 atoms, 54 k-points, bands at 10 k-points, spin-polarised): 1.9 min on 32 vCPUs (AMD EPYC)."]}}